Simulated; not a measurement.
{"formula": "La2OSeF2", "space_group": "P6_3/m", "property": "lattice thermal conductivity", "of": {"temperature_K": 300}, "method": {"name": "the phonons' Boltzmann equation with three-phonon, four-phonon and isotope scattering, and wave-like tunnelling between branches, on forces from r²SCAN", "program": "The DFT code, phono3py 4.13 and FourPhonon 1.3, with our own scripts for the force constants", "known_error": "In our test of r²SCAN near 300 K on 44 crystals that are bonded in three dimensions, it lay typically 13% above single crystals' measured values and 50% above polycrystals', and one in ten was off by a factor of 2."}, "notes": ["The crystal is taken as perfectly ordered, and any mixing of its elements on one kind of site, as in a solid solution, would usually lower the conductivity, and greatly if their masses differ widely.", "The conductivity is a mean over directions, for the perfect lattice as it is at 0 K, whether or not that survives to this temperature.", "The force constants were fitted to the forces in 40 randomly displaced supercells, with Born charges found by perturbation theory with r²SCAN.", "The strongest bonds set the cubic forces' share, which says little of a loosely held atom.", "The carriers' medians are weighted by the heat that each mode carries, and that of the free path needn't be the product of the other two. These medians follow whichever modes still carry the heat, so more scattering can raise them.", "The carriers' speed along a direction is only its part that way, and the figures that name no direction are of the mean.", "Branches are counted from the lowest at each wavevector.", "The phonons' mesh has 135 wavevectors, and a listed mode's share of the heat is that of all its equivalent wavevectors together. The modes nearest Γ also stand for the longer waves that the mesh misses, so their shares, and those of the lowest frequencies, depend on the mesh.", "Tunnelling between branches is in the conductivity, and is left out of the shares of the heat and of the medians.", "An element's sites are numbered in the order in which the structure lists them.", "Wavevectors q are in the reciprocal axes of the conventional cell.", "The remaining notes are on the crystal's structure and ground state.", "The gap in r²SCAN is typically 20 to 30% too narrow, by our tests."], "values": {"conductivity_W_per_m_K": 3.0, "conductivity_by_axis_W_per_m_K": {"a": 1.6, "b": 1.6, "c": 5.7}, "isotopically_pure_conductivity_W_per_m_K": 3.0, "conductivity_in_100_nm_grains_W_per_m_K": 2.3, "conductivity_by_axis_within_one_100_nm_grain_W_per_m_K": {"a": 1.1, "b": 1.1, "c": 4.5}, "frequency_below_which_heat_is_carried_in_100_nm_grains_cm-1": {"50%": 67, "90%": 139}, "percent_of_heat_by_the_lowest_three_branches_in_100_nm_grains": 43, "lattice_thermal_diffusivity_mm2_per_s": 1.5, "isochoric_heat_capacity_MJ_per_m3_K": 1.97, "heat_carriers": {"median_free_path_nm": 25, "median_speed_km_per_s": 2.1, "median_lifetime_ps": 11, "percent_of_heat_capacity_that_carries_half_the_heat": 1.3}, "heat_carriers_along_the_best_direction": {"median_speed_km_per_s": 1.7, "median_lifetime_ps": 8.6, "percent_of_heat_capacity_that_carries_half_the_heat": 1.8}, "heat_carriers_along_the_worst_direction": {"median_speed_km_per_s": 1.3, "median_lifetime_ps": 24, "percent_of_heat_capacity_that_carries_half_the_heat": 0.2}, "frequency_below_which_heat_is_carried_cm-1": {"50%": 54, "90%": 128}, "percent_of_heat_by_frequency_cm-1": {"0 to 40": 35, "40 to 60": 21, "60 to 80": 14, "80 to 100": 11, "100 to 120": 5, "120 to 140": 5, "140 to 160": 2, "160 to 180": 1, "over 180": 5}, "percent_of_heat_by_branch": {"1": 19, "2": 20, "3": 14, "4": 8, "5": 4, "6": 5, "7 to 108": 29}, "modes_that_carry_the_most_heat": [{"branch": 2, "at": "q = (1/3, 0, 1/15)", "equivalent_wavevectors": 12, "frequency_cm-1": 29, "speed_km_per_s": 2.6, "lifetime_ps": 31, "percent_of_heat": 7.3}, {"branch": 3, "at": "q = (0, 0, 1/15)", "equivalent_wavevectors": 2, "frequency_cm-1": 30, "speed_km_per_s": 5.2, "lifetime_ps": 54, "percent_of_heat": 5.8}, {"branch": 1, "at": "q = (1/3, 0, 0)", "equivalent_wavevectors": 6, "frequency_cm-1": 21, "speed_km_per_s": 2.1, "lifetime_ps": 58, "percent_of_heat": 5.8}, {"branch": 1, "at": "q = (1/3, 0, 1/15)", "equivalent_wavevectors": 12, "frequency_cm-1": 26, "speed_km_per_s": 2.2, "lifetime_ps": 26, "percent_of_heat": 4.6}, {"branch": 2, "at": "q = (1/3, 0, 2/15)", "equivalent_wavevectors": 12, "frequency_cm-1": 38, "speed_km_per_s": 2.3, "lifetime_ps": 22, "percent_of_heat": 3.0}, {"branch": 6, "at": "q = (1/3, 0, 2/15)", "equivalent_wavevectors": 12, "frequency_cm-1": 67, "speed_km_per_s": 3.4, "lifetime_ps": 9.7, "percent_of_heat": 2.9}, {"branch": 4, "at": "q = (1/3, 0, 1/15)", "equivalent_wavevectors": 12, "frequency_cm-1": 46, "speed_km_per_s": 2.3, "lifetime_ps": 16, "percent_of_heat": 2.8}, {"branch": 2, "at": "q = (1/3, 0, 0)", "equivalent_wavevectors": 6, "frequency_cm-1": 24, "speed_km_per_s": 2.6, "lifetime_ps": 18, "percent_of_heat": 2.7}], "heat_capacity_weighted_anharmonic_linewidth_percent_of_frequency": 1.9, "cubic_forces_at_classical_thermal_displacements_percent_of_harmonic": 16, "four_phonon_percent_of_heat_carrying_phonons_scattering": 5, "tunnelling_percent_of_conductivity": 13}, "structure": {"cell": {"a": 14.088, "c": 3.992}, "sites": [["La", "6h", 0.0536, 0.2894, 0.25], ["La", "6h", 0.1195, 0.6035, 0.25], ["O", "6h", 0.4286, 0.0156, 0.25], ["Se", "6h", 0.4852, 0.282, 0.25], ["F", "6h", 0.068, 0.752, 0.25], ["F", "6h", 0.2114, 0.1098, 0.25]], "relaxed_in": "r²SCAN", "starting_structure": "a calculated one from the Open Quantum Materials Database"}, "ground_state": {"method": "r²SCAN", "program": "dft", "energy_above_hull_meV_per_atom": 0, "magnetic_order": "none"}, "notes_on_the_results": {"notes": ["The conductivity would be 5% higher without four-phonon scattering, and 1% higher in the relaxation-time approximation.", "Our own correction for the longest sound waves, which phono3py's mesh samples poorly, gives 10% of the conductivity.", "The grains' walls are taken to scatter every phonon. The conductivity in grains includes 0.38 W/(m K) of tunnelling, which was calculated again with the walls' scattering added to the modes' widths. The values by axis within one grain include tunnelling.", "Tunnelling isn't calculated again for the mean values without four-phonon scattering and with one isotope of each element, but is held at 0.38 W/(m K).", "By the fitted force constants, the lowest optical mode at Γ is 52 cm⁻¹, moving the atoms mostly perpendicular to c, with 78% of its kinetic energy on La (40% on La1 and 39% on La2) and 11% on Se; and the lowest mode of the waves that double the cell, at M, is 28 cm⁻¹, moving the atoms mostly perpendicular to c, with 70% of its kinetic energy on La (36% on La2 and 33% on La1) and 18% on Se. Under 40 cm⁻¹ the fit can be off by tens of cm⁻¹, and can hide a weak instability. A mode can be low because its atoms are heavy, so these shares needn't show which atom is held most loosely.", "A separate calculation of its harmonic spectrum, by frozen waves, found no imaginary mode at its own wavevectors."]}, "run_times": {"this_property": ["Drawing of randomly displaced supercells: 3 s on 4 vCPUs (AMD EPYC).", "r²SCAN single point, 44 runs: from 10 s (108 atoms, 1 k-point) to 3.8 min (180 atoms, 4 k-points) on 16 vCPUs, summing to 34 min.", "r²SCAN DFPT permittivity and Born charges with their ground state (36 atoms, 28 k-points, further k-points of its own for the field's response): 1.8 min on 16 vCPUs (Intel Xeon).", "phono3py and FourPhonon, phonon Boltzmann transport with three-phonon scattering and randomly sampled four-phonon processes, after a fit of force constants to given forces (36 atoms, 135 three-phonon q-points): 7.9 min on 16 vCPUs (AMD EPYC).", "Together these used 12 vCPU-hours."]}}